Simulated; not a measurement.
{"formula": "ScCo2Sn", "space_group": "P6_3/mmc", "property": "orbital make-up of the electronic states", "method": {"name": "r²SCAN, with Löwdin's projections of the states", "program": "our DFT code", "known_error": "In our tests on 61 crystals, our DFT code and VASP agreed within 0.05 eV on a centre and 1 point on a share nine times in ten, but another choice of orbitals often changes a share by 10 to 60% of itself, and typically moves a centre by 0.1 eV, or by 0.3 for an early metal's d and 0.7 for a metal's p."}, "notes": ["Our DFT code projects the states on free atoms' orbitals, made orthogonal by Löwdin's method, and our own script averages over energy, so counts and shares are approximate.", "A shell's centre is the mean energy of the middle 80% of its filled states, over all its element's atoms, and its marks are the means around their 10% and 90% points. Its count includes its share of the bonds, so a formally empty shell has one too.", "Energies are from the Fermi level, and states are counted down to −12 eV, or −17 for Sc 3d, Sn 5s and Sn 5p. A shell may have gaps between its marks, so its centre is a mean and needn't be a level. Weight in a distant band can pull a mark far out, and the centre too.", "Densities of states are of both spins, and are converged to about 5%, except beside narrow peaks and in dips. Those at the Fermi level are averaged over about 0.1 eV, so beside a steep edge they take in its tail.", "The rest of the states lies in shells that aren't named, such as most elements' outer s, or in no orbital, as between the atoms. Most metals' empty p shells aren't projected on, so their neighbours' counts and shares take in part of that weight.", "The d shell of Sc is wide enough to take in part of the neighbours' states, so its weight in the filled states and at the Fermi level can be too high.", "These states are calculated without spin–orbit coupling, which would split Sn 5p.", "The remaining notes are on the crystal's structure and ground state.", "r²SCAN puts the magnetic metals Cr, Fe and Co too low in energy beside many of their compounds, so one that has been made can seem unstable, most of all where that element is among its competing phases.", "r²SCAN can give a metal moments that are too large, or that the real one lacks, and can choose the wrong order."], "caution": "The crystal's structure or ground state is in some doubt; see the notes after the results.", "values": {"filled_shells": {"Sc 3d": {"electrons_per_atom": 2.0, "centre_eV": -2.07, "lower_mark_eV": -5.4, "upper_mark_eV": -0.5}, "Co 3d": {"electrons_per_atom": 7.9, "centre_eV": -2.02, "lower_mark_eV": -3.6, "upper_mark_eV": -0.7}, "Sn 5s": {"electrons_per_atom": 1.4, "centre_eV": -8.39, "lower_mark_eV": -9.5, "upper_mark_eV": -4.6}, "Sn 5p": {"electrons_per_atom": 3.3, "centre_eV": -3.51, "lower_mark_eV": -5.5, "upper_mark_eV": -1.0}}, "states_at_the_fermi_level_per_eV_per_atom": 0.48, "mean_states_per_eV_per_atom_in_ranges_from_the_fermi_level": {"−1.5 to 0 eV": 1.22, "−0.3 to 0 eV": 0.42, "0 to 0.3 eV": 0.47, "0 to 1.5 eV": 0.49}, "shares_at_the_fermi_level_percent": {"Co 3d": 55, "Sc 3d": 23, "Sn 5p": 11, "Sn 5s": 1, "the rest": 10}, "states_at_the_fermi_level_per_eV_per_atom_of_its_element": {"Sc 3d": 0.44, "Co 3d": 0.53, "Sn 5s": 0.012, "Sn 5p": 0.21}}, "structure": {"cell": {"a": 4.393, "c": 7.506}, "sites": [["Sc", "2a", 0, 0, 0], ["Co", "4f", "1/3", "2/3", 0.6003], ["Sn", "2c", "1/3", "2/3", 0.25]], "relaxed_in": "r²SCAN", "starting_structure": "a calculated one from the Open Quantum Materials Database"}, "ground_state": {"method": "r²SCAN", "program": "our DFT code", "energy_above_hull_meV_per_atom": 58, "magnetic_order": "antiferromagnetic"}, "notes_on_the_results": {"notes": ["Within 1.5 eV of the Fermi level the density of states, per eV and atom and averaged over about 0.1 eV, is highest (1.83) at −1.00 eV. Within 1.5 eV of the Fermi level it is lowest (0.075) at +0.80 eV.", "The remaining notes are on the crystal's structure and ground state.", "The crystal lies 58 meV per atom above another structure of this formula, a measured one (COD 1524743) in space group Fm-3m.", "In its magnetic order, a distortion strains the crystal by up to 0.7% and shifts atoms by up to 0.03 Å, which is averaged out in the structure that is given."]}, "run_times": {"this_property": ["Our DFT code, r²SCAN single point with density of states (16 atoms, 200 k-points, 1,215-point k-mesh for the density of states, spin-polarised): 1.7 min on 16 vCPUs (Intel Xeon)."]}}